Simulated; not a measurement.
{"title": "an adsorbed RuF₃ taking F from the terrace, and leaving as RuF₄, on Ru(0001) with 9 F on the cell's terrace", "sort": "a metal adatom's uptake of a ligand, and its desorption", "process": "chemical etching, by neutral molecules or atoms in a vacuum, with no ions, light or solvent", "equation": "*RuF₃ + *F → RuF₄(g)", "notation": "A star marks an atom or group that is bound to the metal, and (g) one molecule in the gas. The adatom is written with every ligand that touches it, whether or not that also touches the terrace.", "surface": "Ru(0001), with one Ru adatom as *RuF₃, and 9 further F on the terrace in each cell (8.9 per nm²). A learned potential relaxed 240 arrangements, and DFT 3 of the lowest that have just those ligands on the adatom, a further F near it and a whole terrace. The lowest that kept those ligands and the terrace in DFT is used, and another form may be lower.", "series": [{"series": "A metal's adatom takes a ligand from the terrace and desorbs (the element that it takes: F; the atoms of that element that it already has: 3; its other ligands, which are O atoms: 0; the atoms of that element on the cell's terrace: 9)", "what_changes": "the metal and its face", "here": "Ru on Ru(0001)"}, {"series": "A metal's adatom takes a ligand from the terrace and desorbs (the metal and its face: Ru on Ru(0001); the atoms of that element that it already has: 3; its other ligands, which are O atoms: 0; the atoms of that element on the cell's terrace: 9)", "what_changes": "the element that it takes", "here": "F"}, {"series": "A metal's adatom takes a ligand from the terrace and desorbs (the metal and its face: Ru on Ru(0001); the element that it takes: F; its other ligands, which are O atoms: 0; the atoms of that element on the cell's terrace: 9)", "what_changes": "the atoms of that element that it already has", "here": 3}, {"series": "A metal's adatom takes a ligand from the terrace and desorbs (the metal and its face: Ru on Ru(0001); the element that it takes: F; the atoms of that element that it already has: 3; its other ligands, which are O atoms: 0)", "what_changes": "the atoms of that element on the cell's terrace", "here": 9}], "method": {"slab": "The slab was cut from the bulk crystal, with 4 atomic layers. The lowest 2 are held at the bulk's places. For this record DFT relaxed all but the 32 held atoms of the slab's 77 (Ru₆₅F₁₂), in a periodic cell of 10.79 by 10.79 Å at 120° (1.01 nm²) that is 22.5 Å high.", "dft": "Plane-wave PAW DFT, with a cutoff of 570 eV (around which the plane waves fade out), a 3×3 mesh of k-points shifted from Γ by 0.5 and 0.5 of a step, Gaussian smearing of 0.2 eV and a dipole correction. Each gas is one molecule in a box, at the same cutoff. Structures were converged on r²SCAN+rVV10's own forces, to 0.03 eV/Å unless a doubt says otherwise, by our optimiser, in which a learned potential only chooses the next point. Each energy is then a single point with a search for lower electronic states, magnetic ones included. The values in rev-vdW-DF2 and RPBE are such single points on r²SCAN+rVV10's structures, and not those methods' own minima or saddles. RPBE has no dispersion term, so can put a state that dispersion binds, as it does a large adsorbed molecule, far too high.", "search": "Paths were searched with the potential PET-MAD (PET-MAD-S 1.6, learned from r²SCAN without spin), with D3(BJ) added. From 8 choices of reacting atoms it relaxed 290 poses with the bonds half made, tried to climb from 22 of them to saddles, and drove the bonds from 30 other starts, and found 41 paths, repeats included. The choices were of these sorts: with F pulled along the terrace; with F pulled off the terrace. One of the lowest paths was then tried in DFT. Each saddle has a negative curvature in DFT, and was followed down on both sides. A lower path, or another reaction altogether, may exist. Beside those counts, a second search from 29 new starts, with another learned potential, offered DFT one further path. The path that is given came from it. Lastly, a learned potential tried 65 hops, turns and uptakes, in search of a lower route, with any minima that the terrace's symmetry or an exchange of like atoms relates taken as one. That gave none.", "zero_point_terms": "They are harmonic, from the vibrations of 9 atoms at and around the reacting bonds, with all the others held.", "warnings": "The optimiser's points go through the program's interface for dynamics, which can warn of a trajectory's energy whenever the search jumps to an unrelated structure. A real change of electronic state at a given structure shows against its single point, and is then listed as a doubt."}, "known_errors": ["This sort of step hasn't been checked against measurements. In a related check of 14 measured bonds of H, O, Cl and I atoms to metals, r²SCAN+rVV10 overbound by a mean 12% (28% in the four with a halogen), where RPBE erred by 5%.", "In 25 such steps whose site and path were searched again, from other seeds and harder, the barrier moved by a mean 0.09 eV (16%). It fell by 0.1 to 0.2 eV in four, and rose by 0.1 to 0.5 eV in six. ", "Energies are electronic ones, extrapolated to no smearing, with no zero-point, thermal or entropy terms and no spin–orbit coupling. They hold for this slab and coverage, and the slab's size wasn't varied for this case.", "The adatom stands for one that a step edge, an ion or earlier etching has supplied, and the cost of making it isn't included. Real metals often etch through a thicker reacted layer, or as dimers and trimers, which weren't calculated."], "doubts": ["The leaving molecule has an open shell, for which semilocal DFT without spin–orbit coupling is less sure. That bears only on the energies to the gas."], "reacting_bonds": {"mechanism_searched": "The adatom binds one more F, which may also stay bound to the terrace. The path ends at the adsorbed RuF₄, if that has a minimum, and the desorption is then given only as an energy.", "bonds_to_form": ["Ru65–F70"], "bonds_free_to_break_or_stay": ["Ru59–F70", "Ru60–F70", "Ru64–F70"]}, "outcome": "One saddle was found on the path. The step's largest rise is from the surface before the step to the products apart. At the path's end the new ligand is on 1 terrace atom.", "values": [{"quantity": "barrier", "definition": "The energy of the saddle less that of the surface before the step.", "eV": {"r²SCAN+rVV10": 0.24, "rev-vdW-DF2": 0.46, "RPBE": 0.27}, "agreement": "The slab's 2 methods with dispersion span 0.22 eV, or 92% of r²SCAN+rVV10's value.", "zero_point_term_to_add_eV": {"r²SCAN+rVV10": -0.02}}, {"quantity": "reverse barrier", "definition": "The energy of the saddle less that of the path's end.", "eV": {"r²SCAN+rVV10": 0.24, "rev-vdW-DF2": 0.21, "RPBE": 0.18}, "agreement": "The slab's 2 methods with dispersion span 0.03 eV, or 12% of r²SCAN+rVV10's value.", "zero_point_term_to_add_eV": {"r²SCAN+rVV10": -0.03}}, {"quantity": "largest rise", "definition": "Each method's own largest rise from one state to a later one, between the reactants and the products, among the states that it calculated. In r²SCAN+rVV10 it's from the surface before the step to the products apart.", "eV": {"r²SCAN+rVV10": 3.04, "rev-vdW-DF2": 2.97, "RPBE": 1.04}, "agreement": "The slab's 2 methods with dispersion span 0.07 eV, or 2% of r²SCAN+rVV10's value.", "zero_point_term_to_add_eV": {"r²SCAN+rVV10": -0.02}}, {"quantity": "reaction energy", "definition": "The energy of the products apart less that of the surface before the step. It's negative where the step releases energy. The surface after is the lowest of 4 relaxed forms.", "eV": {"r²SCAN+rVV10": 3.04, "rev-vdW-DF2": 2.97, "RPBE": 1.04}, "agreement": "The slab's 2 methods with dispersion agree on the sign, and span 0.07 eV, or 2% of r²SCAN+rVV10's value. RPBE, without dispersion, has the same sign as r²SCAN+rVV10.", "zero_point_term_to_add_eV": {"r²SCAN+rVV10": -0.02}}, {"quantity": "reaction energy before anything leaves", "definition": "The energy of the path's end less that of the surface before the step. The path's end may not be the adsorbed product's lowest form.", "eV": {"r²SCAN+rVV10": 0.0, "rev-vdW-DF2": 0.26, "RPBE": 0.08}, "agreement": "The slab's 2 methods with dispersion span 0.26 eV.", "zero_point_term_to_add_eV": {"r²SCAN+rVV10": 0.01}}, {"quantity": "desorption energy of what leaves", "definition": "The energy of the products apart less that of the path's end. It includes the surface's relaxation afterwards, and no barrier to it was searched for. The path's end may not be the adsorbed product's lowest form.", "eV": {"r²SCAN+rVV10": 3.04, "rev-vdW-DF2": 2.71, "RPBE": 0.95}, "agreement": "The slab's 2 methods with dispersion agree on the sign, and span 0.33 eV, or 11% of r²SCAN+rVV10's value. RPBE, without dispersion, has the same sign as r²SCAN+rVV10.", "zero_point_term_to_add_eV": {"r²SCAN+rVV10": -0.03}}, {"quantity": "reaction energy to the lowest adsorbed product found", "definition": "The energy of the lowest adsorbed product found, less that of the surface before the step. It came from a later check, which compared the minima that DFT had already met with any new ones that a learned potential proposed and DFT relaxed. No path to it is given. In it the adatom is on 2 terrace atoms, and has F at 1.83 Å (clear of the terrace), F at 1.98 Å (on 1 terrace atom), F at 1.99 Å (on 1 terrace atom) and F at 2.00 Å (on 1 terrace atom).", "eV": {"r²SCAN+rVV10": -0.44, "rev-vdW-DF2": -0.1, "RPBE": -0.21}, "agreement": "The slab's 2 methods with dispersion agree on the sign, and span 0.34 eV, or 77% of r²SCAN+rVV10's value. RPBE, without dispersion, has the same sign as r²SCAN+rVV10."}, {"quantity": "desorption energy from the lowest adsorbed product found", "definition": "The energy of the products apart less that of this adsorbed product. No barrier to it was searched for.", "eV": {"r²SCAN+rVV10": 3.48, "rev-vdW-DF2": 3.06, "RPBE": 1.25}, "agreement": "The slab's 2 methods with dispersion agree on the sign, and span 0.42 eV, or 12% of r²SCAN+rVV10's value. RPBE, without dispersion, has the same sign as r²SCAN+rVV10."}], "rate_constants": {"about": "log₁₀ of rates in s⁻¹ over one saddle at one site, by harmonic transition-state theory. Each takes its method's energies, and r²SCAN+rVV10's quantum vibrations of the atoms that the zero-point terms cover, with those under 50 cm⁻¹ raised to that. The spread is that of the methods with dispersion. It isn't the whole error, since tunnelling, other paths, anharmonic motion and the other atoms' entropy are left out. None is given where a barrier is too low for the theory, or from a molecule that the method binds by under 3kT. They haven't been checked against measurements, and aren't rates of growth or etching.", "tables": [{"of": "From the surface before the step over the saddle. The products lie above this saddle, so the whole step can be far slower.", "rates": [{"celsius": 25, "log10_per_second": {"r²SCAN+rVV10": 9.0, "rev-vdW-DF2": 5.3, "RPBE": 8.6}, "spread_in_decades": 3.7}, {"celsius": 250, "log10_per_second": {"r²SCAN+rVV10": 10.7, "rev-vdW-DF2": 8.6, "RPBE": 10.5}, "spread_in_decades": 2.1}, {"celsius": 600, "log10_per_second": {"r²SCAN+rVV10": 11.7, "rev-vdW-DF2": 10.4, "RPBE": 11.5}, "spread_in_decades": 1.3}]}, {"of": "Backwards from the path's end over the saddle.", "rates": [{"celsius": 25, "log10_per_second": {"r²SCAN+rVV10": 9.4, "rev-vdW-DF2": 10.0, "RPBE": 10.4}, "spread_in_decades": 0.6}, {"celsius": 250, "log10_per_second": {"r²SCAN+rVV10": 11.1, "rev-vdW-DF2": 11.5, "RPBE": 11.7}, "spread_in_decades": 0.4}, {"celsius": 600, "log10_per_second": {"r²SCAN+rVV10": 12.0, "rev-vdW-DF2": 12.3, "RPBE": null}, "spread_in_decades": 0.3}]}]}, "notes": ["In the surface after the step the other adsorbed F atoms are in the lowest arrangement that was relaxed for this record, so the energies to the gas include their rearranging."], "states": {"about": "All of these are r²SCAN+rVV10's, unless a key names another method. An atom's number is its place in the cell, and a bonded neighbour is any atom within about 1.3 times the sum of the covalent radii, which at a saddle can be a mere contact. Energies count from the surface before the step, with any arriving gas far away. An imaginary wavenumber is from DFT's curvature along a direction that the optimiser's model gave, so its size is a lower limit. Atoms' moments are Hirshfeld's. Where a molecule has no bound empty level, its LUMO is a state of its box. A d band's centre is taken from 10 eV below the Fermi level to 5 eV above. The dipole is the whole cell's, and is positive where its positive end is on top.", "in_order": [{"state": "the surface before the step", "is": "a minimum", "energy_eV": 0.0, "lengths_Å": {"Ru65–F70": 3.11, "Ru59–F70": 2.24, "Ru60–F70": 2.2, "Ru64–F70": 2.17}, "bonded_neighbours_Å": {"Ru59": "F70 2.24, 10 Ru at 2.40 to 2.92", "Ru60": "F70 2.20, F74 2.24, 9 Ru at 2.57 to 2.70", "Ru64": "F75 2.17, F70 2.17, 9 Ru at 2.55 to 2.77", "Ru65": "F66 1.84, F67 1.99, F68 2.10, Ru59 2.40, Ru54 2.40, Ru58 2.66", "F70": "Ru64 2.17, Ru60 2.20, Ru59 2.24"}, "bader_charges_e": {"Ru59": 0.24, "Ru60": 0.37, "Ru64": 0.4, "Ru65": 1.09, "F70": -0.61}, "work_function_eV": 7.49, "d_band_centres_from_the_fermi_level_eV": {"Ru59": -2.07, "Ru60": -1.87, "Ru64": -1.87, "Ru65": -1.41}, "dipole_e_Å": -1.33}, {"state": "the path's start", "is": "a minimum", "energy_eV": 0.0, "lengths_Å": {"Ru65–F70": 3.11, "Ru59–F70": 2.24, "Ru60–F70": 2.2, "Ru64–F70": 2.18}}, {"state": "the saddle", "is": "a saddle", "energy_eV": 0.24, "lengths_Å": {"Ru65–F70": 2.34, "Ru59–F70": 2.02, "Ru60–F70": 2.78, "Ru64–F70": 2.66}, "angles_deg": {"Ru59–F70–Ru65": 72, "Ru60–F70–Ru65": 114, "Ru64–F70–Ru65": 133}, "imaginary_wavenumber_per_cm": 27, "bonded_neighbours_Å": {"Ru59": "F70 2.02, 10 Ru at 2.54 to 2.89", "Ru60": "F74 2.23, 9 Ru at 2.54 to 2.76", "Ru64": "F75 2.19, 9 Ru at 2.54 to 2.76", "Ru65": "F66 1.85, F67 2.00, F68 2.07, F70 2.34, Ru54 2.48, Ru59 2.56, Ru58 2.96", "F70": "Ru59 2.02, Ru65 2.34"}, "bader_charges_e": {"Ru59": 0.23, "Ru60": 0.28, "Ru64": 0.3, "Ru65": 1.37, "F70": -0.62}, "moments_muB": {"cell": 1.83, "Ru59": -0.01, "Ru60": -0.04, "Ru64": -0.07, "Ru65": 1.74, "F70": 0.07}, "work_function_eV": 7.48, "dipole_e_Å": -1.33}, {"state": "the path's end", "is": "a minimum", "energy_eV": 0.0, "lengths_Å": {"Ru65–F70": 1.99, "Ru59–F70": 2.05, "Ru60–F70": 3.21, "Ru64–F70": 3.15}, "bonded_neighbours_Å": {"Ru59": "F70 2.05, 10 Ru at 2.53 to 2.89", "Ru60": "F74 2.19, 9 Ru at 2.54 to 2.77", "Ru64": "F75 2.16, 9 Ru at 2.54 to 2.77", "Ru65": "F66 1.81, F70 1.99, F67 1.99, F68 2.02, Ru54 2.53, Ru59 2.89", "F70": "Ru65 1.99, Ru59 2.05"}, "bader_charges_e": {"Ru59": 0.23, "Ru60": 0.25, "Ru64": 0.27, "Ru65": 1.51, "F70": -0.62}, "moments_muB": {"cell": 2.68, "Ru59": 0.03, "Ru60": 0.03, "Ru64": 0.02, "Ru65": 1.62, "F70": 0.07}, "work_function_eV": 6.92, "dipole_e_Å": -1.02, "other_bonds_since_the_reactants": "Ru58–Ru65 and Ru59–Ru65 parted"}, {"state": "the surface after the step", "is": "a minimum", "bonded_neighbours_Å": {"Ru59": "F74 1.90, 9 Ru at 2.56 to 2.70", "Ru60": "F71 2.14, 9 Ru at 2.55 to 2.77", "Ru64": "F69 2.25, 9 Ru at 2.55 to 2.79"}, "bader_charges_e": {"Ru59": 0.38, "Ru60": 0.24, "Ru64": 0.22}, "work_function_eV": 6.85, "dipole_e_Å": -0.98}, {"state": "the leaving gas", "is": "a molecule of RuF₄", "lengths_Å": {"Ru65–F70": 1.85}, "bonded_neighbours_Å": {"Ru65": "F66 1.85, F67 1.85, F68 1.85, F70 1.85", "F70": "Ru65 1.85"}, "bader_charges_e": {"Ru65": 2.17, "F70": -0.54}, "moments_muB": {"molecule": 4.0, "Ru65": 3.05, "F66": 0.24, "F67": 0.24, "F68": 0.24}, "homo_lumo_gap_eV": {"r²SCAN+rVV10": 1.55}}]}, "structures": {"about": "Positions in Å of the reacting groups and the atoms that hold them, with the vacuum along +z. The minima and saddles are r²SCAN+rVV10's. The slab is periodic in its plane, so two bonded atoms may be printed a cell apart.", "the path's start": "Ru54 2.60 3.04 12.34; Ru55 1.39 5.43 12.31; Ru58 5.45 3.08 12.35; Ru59 4.06 5.57 12.34; Ru60 2.69 7.79 12.31; Ru64 5.37 7.76 12.31; Ru65 3.77 4.05 14.17; F66 3.59 4.17 15.99; F67 5.48 3.06 14.39; F68 1.95 5.10 14.25; F70 4.04 7.14 13.93", "the saddle": "Ru54 2.63 3.08 12.33; Ru55 1.38 5.44 12.31; Ru58 5.42 3.11 12.33; Ru59 4.05 5.60 12.31; Ru60 2.65 7.80 12.28; Ru64 5.41 7.78 12.28; Ru65 3.54 4.15 14.37; F66 3.24 3.87 16.17; F67 5.29 3.18 14.38; F68 1.74 5.16 14.32; F70 4.14 6.41 14.17", "the path's end": "Ru54 2.73 3.14 12.30; Ru55 1.38 5.43 12.34; Ru58 5.41 3.12 12.33; Ru59 4.07 5.52 12.27; Ru60 2.65 7.81 12.27; Ru64 5.42 7.79 12.26; Ru65 3.29 4.01 14.61; F66 2.67 2.61 15.60; F67 5.11 3.24 14.42; F68 1.58 5.06 14.43; F70 4.11 5.79 14.31"}, "run_times": ["search for an adatom's site with the learned potential PET-MAD and D3(BJ), 2 runs (77 atoms): 741 to 825 s each on 16 vCPUs (AMD EPYC).", "r²SCAN+rVV10 relaxation, with the learned potential PET-MAD choosing the steps, 15 runs (72 to 77 atoms): 196 to 2,871 s each on 16 vCPUs (AMD EPYC, AMD EPYC 9755, Intel Xeon).", "r²SCAN+rVV10 single point, with a search for lower electronic states, 21 runs (72 to 77 atoms): 868 to 7,520 s each on 16 vCPUs (AMD EPYC, AMD EPYC 9755, Intel Xeon, Intel Xeon 6975P-C).", "r²SCAN+rVV10 relaxations of a molecule in the DFT code, from several shapes and spins (5 atoms): 1,637 s on 8 vCPUs (AMD EPYC).", "search for the step's paths with the learned potential PET-MAD and D3(BJ) (77 atoms): 1,645 s on 16 vCPUs (Intel Xeon).", "starts for a second search with the learned potential PET-MAD and D3(BJ) (77 atoms): 315 s on 8 vCPUs (AMD EPYC).", "searches for saddles and their ends with a learned potential, and not DFT, 6 runs (77 atoms): 4 to 37 s each on one shared H100.", "single points on a second search's paths with the learned potential PET-MAD and D3(BJ) (77 atoms): 118 s on 4 vCPUs (AMD EPYC).", "r²SCAN+rVV10 search for saddles and their ends in the DFT code, with the learned potential PET-MAD choosing the steps, 2 runs (77 atoms): 1,572 to 20,131 s each on 16 vCPUs (AMD EPYC, Intel Xeon).", "relaxations with the learned potential PET-MAD and D3(BJ) (72 atoms): 378 s on 8 vCPUs (AMD EPYC).", "r²SCAN+rVV10 relaxation of a molecule in the DFT code, with the learned potential PET-MAD choosing the steps, 2 runs (5 atoms): 95 to 178 s each on 8 vCPUs (AMD EPYC, Intel Xeon).", "r²SCAN+rVV10 single point of a molecule in the DFT code, with a search for lower electronic states, 2 runs (5 atoms): 27 to 168 s each on 8 vCPUs (AMD EPYC, Intel Xeon).", "rev-vdW-DF2 single point of a molecule in the DFT code, with a search for lower electronic states (5 atoms): 34 s on 8 vCPUs (AMD EPYC).", "RPBE single point of a molecule in the DFT code, with a search for lower electronic states (5 atoms): 21 s on 8 vCPUs (AMD EPYC).", "rev-vdW-DF2 single point, with a search for lower electronic states, 2 runs (77 atoms): 637 to 716 s each on 16 vCPUs (AMD EPYC 9755, Intel Xeon Platinum 8488C).", "RPBE single point, with a search for lower electronic states, 2 runs (77 atoms): 479 to 532 s each on 16 vCPUs (AMD EPYC 9755, Intel Xeon 6975P-C).", "rev-vdW-DF2 single points on 3 structures in the DFT code, with a search for lower electronic states (77 atoms): 1,904 s on 16 vCPUs (AMD EPYC 9755).", "RPBE single points on 3 structures in the DFT code, with a search for lower electronic states (77 atoms): 1,911 s on 16 vCPUs (AMD EPYC 9755).", "r²SCAN+rVV10 force constants by finite differences in the DFT code, 4 runs (72 to 77 atoms): 1,288 to 10,329 s each on 16 vCPUs (AMD EPYC 9755, Intel Xeon 6975P-C).", "r²SCAN+rVV10 force constants by finite differences in the DFT code (5 atoms): 319 s on 8 vCPUs (AMD EPYC).", "relaxations with a learned potential, and not DFT (77 atoms): 1 s on one shared H100."]}